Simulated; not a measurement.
{"formula": "CoCrTeO6", "space_group": "P-31c", "property": "relaxed structure and formation energy", "method": {"name": "r²SCAN+U (U = 2.3 eV on Co and 1 eV on Cr)", "program": "dft", "known_error": "On oxides and halides with a U in our tests, it missed measured formation enthalpies by 0.03 eV per atom and volumes by 1% on average. Its competing phases and elements may have used one too. Put on one zero, their energies agreed within 0.13 meV per atom in nine of ten, but about one magnetic run in fifty ended in another state."}, "notes": ["A learned potential took the relaxation's first steps, and DFT finished it. No distortion of lower symmetry was looked for, except any that an order of spins or orbitals brings, so the crystal may be unstable against one.", "The values with spin–orbit coupling rest on a further run, with no atom moved and the spins started along c. All the others leave it out.", "The hull is built from a list of measured and predicted phases of these elements, in the same method. Most of those were relaxed by a learned potential and then loosely by DFT, which in a few left the potential's cell as it was.", "The energies of the metals with a U, and of O₂, F₂ and Cl₂, each have a shift that is fitted to measured formation enthalpies.", "The states at the Fermi level are averaged over about 0.1 eV.", "The formation energy is relative to Co's fitted energy, Cr's fitted energy, trigonal Te and O₂'s fitted energy.", "Our list of phases has no other structure of this formula, so none was compared.", "r²SCAN+U can choose the wrong magnetic order, or give one to a crystal that really has none."], "caution": "Some of these results are doubtful; see the notes after them.", "values": {"formation_energy_eV_per_atom": -1.475, "energy_above_hull_meV_per_atom": 72, "band_gap_eV": 0.0, "states_at_fermi_level_per_eV_per_atom": 0.27, "unenhanced_sommerfeld_coefficient_mJ_per_K2_per_mol_of_atoms": 0.63, "density_g_per_cm3": 5.77, "volume_Å3_per_atom": 10.7, "magnetic_order": "ferrimagnetic", "kind_of_order_is_decided_in_this_method": true, "net_moment_μB_per_formula_unit": 1.0, "formation_energy_with_spin_orbit_eV_per_atom": -1.467, "band_gap_with_spin_orbit_eV": 0.0, "states_at_fermi_level_with_spin_orbit_per_eV_per_atom": 0.27, "dimensions_of_bonding": 3, "is_polar": false, "nearest_neighbours_Å": {"Cr–O": 1.92, "Te–O": 1.93, "Co–O": 2.12}, "neighbours": {"Co": "6 O at 2.12 Å [CoO₆ octahedron]", "Cr": "6 O at 1.92 Å [CrO₆ octahedron, angles 83 to 94°]", "Te": "6 O at 1.93 Å [TeO₆ octahedron, angles 82 to 94°]", "O": "1 Cr at 1.92 Å, 1 Te at 1.93 Å and 1 Co at 2.12 Å"}, "shortest_distances_of_other_pairs_Å": {"Co–Cr": 3.64}, "lowest_mixture_of_other_formulas": [{"formula": "CoTeO4", "space_group": "P2_1/c", "share_of_atoms": 0.444, "formation_energy_eV_per_atom": -1.258, "structure_is_from": "the Materials Project"}, {"formula": "Cr2TeO6", "space_group": "P4_2/mnm", "share_of_atoms": 0.333, "formation_energy_eV_per_atom": -1.906}, {"formula": "CoCrO4", "space_group": "Cmcm", "share_of_atoms": 0.222, "formation_energy_eV_per_atom": -1.587, "structure_is_from": "the Materials Project"}], "energy_above_that_mixture_meV_per_atom": 72}, "structure": {"cell": {"a": 5.023, "c": 8.816}, "sites": [["Co", "2b", 0, 0, 0], ["Cr", "2c", "1/3", "2/3", 0.25], ["Te", "2d", "2/3", "1/3", 0.25], ["O", "12i", -0.001, 0.352, 0.633]], "relaxed_in": "r²SCAN+U (U = 2.3 eV on Co and 1 eV on Cr)", "before_relaxation": {"source": "a calculated one from the Alexandria database", "space_group": "P-31c", "cell": {"a": 5.108, "c": 8.841}, "sites": [["Co", "2b", 0, 0, 0], ["Cr", "2c", "1/3", "2/3", 0.25], ["Te", "2d", "2/3", "1/3", 0.25], ["O", "12i", 0.0033, 0.3506, 0.6311]]}}, "notes_on_the_results": {"notes": ["Through its 6 O, Co shares corners with 6 Cr and 6 Te. Through its 6 O, Cr shares edges with 3 Te, and corners with 6 Co. Through its 6 O, Te shares edges with 3 Cr, and corners with 6 Co.", "The Co and Cr ions lie on a symmetry axis and, by a rough count from the net moment, may have their d level partly filled, and no run started from a Jahn–Teller distortion that alternates from ion to ion. So r²SCAN+U could have missed a gap that needs such a distortion, or an order of the orbitals or charges.", "Occupations of the d shells' natural orbitals, out of 1 for each spin, with U = 2.3 eV on Co and 1 eV on Cr: Co, majority 1.00 × 3, 0.99 × 2 and minority 0.96 × 2, 0.11 × 2, 0.04; Cr, majority 0.95 × 2, 0.56, 0.37 × 2 and minority 0.30 × 2, 0.13 × 3.", "The electrons with a U may settle in several states, and this is the lowest that a search found in this cell.", "It has no gap, as the valence and conduction bands overlap, by at least 0.30 eV.", "With spin–orbit coupling it has no gap, as the valence and conduction bands, of both spins together, overlap by at least 0.32 eV. Without it there is none, as they overlap by at least 0.30 eV. The two overlaps come from different k-points, so a change in them needn't all be the coupling's.", "The crystal comes out as a metal with its U, which suits insulators: a U favours moments, and an order of charges or orbitals that would open a gap can be missed."]}, "run_times": {"relaxation_and_ground_state": ["The learned potential PET-OMat, first guess at the structure, which DFT may not use (18 atoms): 13 s on 4 vCPUs (AMD EPYC).", "r²SCAN+U single point, 15 runs (18 atoms): from 10 s (48 k-points, spin-polarised, light settings) to 34 s (48 k-points, spin-polarised) on 4 vCPUs (AMD EPYC), summing to 5.5 min.", "r²SCAN+U single point, 16 runs (spin-polarised): from 10 s (18 atoms, 196 k-points, light settings) to 59 s (36 atoms, 96 k-points, light settings) on 16 vCPUs (AMD EPYC), summing to 6.3 min.", "r²SCAN+U search for the lowest filling of the orbitals, 2 runs (18 atoms, 18 k-points, spin-polarised, light settings): 17 s to 1.7 min each on 4 vCPUs (AMD EPYC).", "r²SCAN+U relaxation, 2 runs (18 atoms, 320 k-points, spin-polarised, 6 steps): 23 to 30 s each on 16 vCPUs (AMD EPYC).", "r²SCAN+U single point with band energies, 3 runs (18 atoms, 600 k-points, spin-polarised): from 22 s (bands at 13 k-points) to 47 s (bands at 473 k-points) on 16 vCPUs (AMD EPYC), summing to 1.7 min.", "r²SCAN+U single point with density of states (18 atoms, 144 k-points, 1,152-point k-mesh for the density of states, spin-polarised): 19 s on 16 vCPUs (AMD EPYC).", "r²SCAN+U+SOC single point with density of states (18 atoms, 144 k-points, 1,152-point k-mesh for the density of states): 3.0 min on 16 vCPUs (AMD EPYC).", "r²SCAN+U+SOC single point with band energies (18 atoms, 144 k-points, bands at 15 k-points): 1.8 min on 16 vCPUs (AMD EPYC).", "Together these used 4.3 vCPU-hours."]}}